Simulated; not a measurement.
{"formula": "NiMoO4", "space_group": "P2/c", "property": "magnetic ordering temperature, exchange couplings and magnons", "method": {"name": "r²SCAN+U (U = 2.4 eV on Ni and 2.7 eV on Mo) fit to collinear orders' energies, with a classical Monte Carlo", "program": "The DFT code and UppASD 6.0.2", "known_error": "On oxides and fluorides with a U it was mostly too low, and came within a quarter of the measured ordering temperature for 7 of 9 in our first test but only 1 of 11 in a second, where it gave 0.1 to 2 times the measured one, and it was far too high for a ferromagnetic iodide."}, "notes": ["The couplings are from the energies of collinear orders, with the relaxed crystal held. 21 runs were made, in cells of up to 24 atoms. The k-meshes have 36 to 72 points.", "The magnons are from linear spin-wave theory without anisotropy.", "The Curie–Weiss temperature is much rougher than an ordering temperature, and can have the wrong sign where couplings compete.", "A coupling's neighbours are the number of such pairs that an atom of its first site has, on average.", "With the same couplings, quantum spins S would have mean-field and Curie–Weiss temperatures (S + 1)/S times as large as these classical ones.", "With a U the couplings and magnons may still be too strong. Classical spins order too low, which can hide that in the temperature.", "The remaining notes are on the crystal's structure and ground state.", "In our tests on oxides of divalent Mn or Ni, the gap in r²SCAN with a U was mostly too narrow, by up to 1.8 eV.", "r²SCAN+U can choose the wrong magnetic order, or give one to a crystal that really has none."], "structure": {"cell": {"a": 4.603, "b": 5.687, "c": 4.871, "beta": 90.78}, "sites": [["Ni", "2e", 0, 0.161, 0.25], ["Mo", "2f", 0.5, 0.6862, 0.25], ["O", "4g", 0.2425, 0.1219, 0.9055], ["O", "4g", 0.2798, 0.3922, 0.4341]], "relaxed_in": "r²SCAN+U (U = 2.4 eV on Ni and 2.7 eV on Mo)", "starting_structure": "a calculated one from the Materials Project"}, "values": {"neel_temperature_K": 39, "mean_field_temperature_K": 54, "curie_weiss_temperature_K": -25, "model_keeps_the_order": true, "magnon_bandwidth_meV": 20, "fastest_magnon_speed_km_per_s": 7.7, "slowest_magnon_speed_km_per_s": 1.7, "mean_spins_with_what_they_induce_μB": {"Ni": 2.0}, "chief_couplings": [{"pair": "Ni–Ni", "distance_Å": 3.05, "neighbours": 2, "spins": "parallel", "J_meV": 2.5}, {"pair": "Ni–Ni", "distance_Å": 4.56, "neighbours": 2, "spins": "parallel", "J_meV": -0.11}, {"pair": "Ni–Ni", "distance_Å": 4.6, "neighbours": 2, "spins": "opposed", "J_meV": -0.63}, {"pair": "Ni–Ni", "distance_Å": 4.87, "neighbours": 2, "spins": "parallel", "J_meV": -0.52}, {"pair": "Ni–Ni", "distance_Å": 5.49, "neighbours": 2, "spins": "opposed", "J_meV": -2.16}, {"pair": "Ni–Ni", "distance_Å": 5.69, "neighbours": 2, "spins": "parallel", "J_meV": 0.05}, {"pair": "Ni–Ni", "distance_Å": 6.46, "neighbours": 2, "spins": "opposed", "J_meV": -1.82}, {"pair": "Ni–Ni", "distance_Å": 6.66, "neighbours": 2, "spins": "opposed", "J_meV": -0.08}, {"pair": "Ni–Ni", "distance_Å": 7.32, "neighbours": 4, "spins": "opposed", "J_meV": -0.21}]}, "measured": ["The measured magnetic order is antiferromagnetic, at low temperature (quoted by Gómez et al., Chemistry of Materials, 2026).", "The measured Néel temperature is 60 K (quoted by Gómez et al., Chemistry of Materials, 2026).", "A real order can be non-collinear, or repeat over a longer distance than any of the few arrangements that are calculated."], "ground_state": {"method": "r²SCAN+U", "program": "dft", "energy_above_hull_meV_per_atom": 0, "magnetic_order": "antiferromagnetic"}, "notes_on_the_results": {"notes": ["They are fitted to E = −Σ J e·e over pairs of unit vectors, so a positive J favours parallel spins. There are 10 couplings, out to 7.5 Å, which take in those of longer bonds. Of the couplings, 1 is too small to tell from none, and taken as none. The fit has no separate term for 3 bonds within that reach. The fit misses the energies by 0.05 meV per spin, where those energies span 13 meV per spin.", "All of one atom's couplings add up to: Ni +14.0 meV. In such a sum each counts as positive where it favours this order. In the model, parallel spins lie 10 meV per spin above this order, with the structure held.", "In the model this order is stable against every small turn, so no spiral, canting or other order lies lower."]}, "run_times": {"this_property": ["r²SCAN+U single point, 13 runs (spin-polarised): from 18 s (12 atoms, 72 k-points) to 1.9 min (24 atoms, 40 k-points) on 4 vCPUs, summing to 13 min.", "r²SCAN+U single point, 8 runs (24 atoms, spin-polarised): from 7 s to 25 s (both of those: 45 k-points) on 16 vCPUs, summing to 2.1 min.", "UppASD, classical Heisenberg Monte Carlo temperature scan with the model's ground state and spin waves (4 spins and 40 couplings per cell, supercells of some thousands of spins): 19 s on 16 vCPUs (Intel Xeon).", "Together these used 91 vCPU-minutes."]}}